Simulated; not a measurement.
{"formula": "Mn5Ge2", "space_group": "Ibam", "property": "pair of antisites", "of": {"defect": "Ge and Mn on each other's sites", "charge": 0}, "method": {"name": "r²SCAN supercell, relaxed in a fixed cell", "program": "dft", "known_error": "It wasn't checked against measurement; in our tests larger cells changed it by up to 0.52 eV, and may change it by more where the two atoms aren't neighbours or leave their sites."}, "notes": ["Two nearby atoms of unlike elements, from among Ge and Mn, were exchanged in a ferrimagnetic supercell of 70 atoms that repeats every 10.6 Å, and all atoms were relaxed in the fixed cell.", "An element's sites are numbered in the order in which the structure lists them.", "The remaining notes are on the crystal's structure and ground state.", "r²SCAN can give a metal moments that are too large, or that the real one lacks, and can choose the wrong order.", "r²SCAN's large moments on Mn made several metals' volumes over 5% too large in our tests."], "caution": "The crystal's structure or ground state is in some doubt; see the notes after the results.", "structure": {"cell": {"a": 6.263, "b": 12.102, "c": 5.381}, "sites": [["Mn", "4a", 0, 0, 0.25], ["Mn", "8g", 0, 0.2314, 0.25], ["Mn", "8j", 0.1833, 0.4038, 0], ["Ge", "8j", 0.2244, 0.6185, 0]], "relaxed_in": "r²SCAN", "starting_structure": "a calculated one from the Materials Project"}, "values": {"energy_to_exchange_two_nearby_atoms_eV": 1.97}, "ground_state": {"method": "r²SCAN", "program": "dft", "energy_above_hull_meV_per_atom": 0, "magnetic_order": "ferrimagnetic"}, "notes_on_the_results": {"notes": ["The cheapest pair is Ge–Mn3 (2.57 Å), whose exchange takes 1.97 eV.", "The mean distance to the atoms that were nearest to each site goes from 2.63 to 2.66 Å with Mn on Ge's site (9 Mn and 1 Ge, which end at 2.54 to 2.82 Å) and from 2.68 to 2.70 Å with Ge on Mn3's site (5 Mn and 3 Ge, which end at 2.54 to 2.80 Å).", "The exchanged atoms' moments: Mn −3.6 μB, against −3.8 on its own site. Each is counted in a sphere whose size follows the atom's shortest bond, so part of a change can come from that. It changes the crystal's net moment by −2.07 μB.", "A learned potential (PET-OMat) gave DFT its first guesses. It finds the crystal itself ready to distort, which may be its own error, so it didn't look for other minima, and one may be lower. Also relaxed: Ge–Mn2 (2.58 Å), 0.16 eV higher; Ge–Mn3 (2.61 Å), 0.23 eV higher; Ge–Mn1 (2.62 Å), 0.25 eV higher; Ge–Mn2 (2.66 Å), 0.32 eV higher; Ge–Mn3 (2.72 Å), 0.38 eV higher. That comparison is only on the relaxation's coarser k-points.", "The remaining notes are on the crystal's structure and ground state.", "Learned potentials relaxed some other structures of this formula and put them higher, and DFT didn't calculate them, so one may still be lower."]}, "run_times": {"this_property": ["The learned potential PET-OMat, relaxations of a supercell with an antisite pair (70 atoms, 6 defect positions): 60 s on 16 vCPUs (AMD EPYC).", "r²SCAN relaxation in a fixed cell, 6 runs (70 atoms, 16 k-points, spin-polarised): from 5.5 min (6 steps) to 7.4 min (7 steps) on 16 vCPUs (AMD EPYC), summing to 40 min.", "r²SCAN single point, 7 runs (spin-polarised): from 57 s (14 atoms, 750 k-points) to 3.4 min (70 atoms, 16 k-points) on 16 vCPUs (AMD EPYC), summing to 17 min.", "r²SCAN single point (14 atoms, 80 k-points, spin-polarised): 27 s on 4 vCPUs (AMD EPYC).", "r²SCAN single point (70 atoms, 150 k-points, spin-polarised): 18 min on 16 vCPUs (AMD EPYC).", "r²SCAN relaxation in a fixed cell (70 atoms, 16 k-points, spin-polarised, 4 steps): 3.3 min on 16 vCPUs (AMD EPYC).", "Together these used 21 vCPU-hours.", "Its runs, timed or not, include those on the perfect crystal."]}}